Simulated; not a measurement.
{"material": "amorphous Si₈₅Mg₁₅ oxynitride with 33% N", "family": "silicate, aluminate and oxynitride glasses", "design": {"Al": 0, "Mg": 15, "Sr": 0, "La": 0, "Y": 0, "Sc": 0, "Ta": 0, "Ti": 0, "nitrogen": 33}, "nominal_atomic_percent": {"Si": 32.84, "Mg": 5.8, "O": 41.11, "N": 20.25}, "method": "A learned potential (a NEP fitted to r²SCAN) cooled 16 melts of about 398 atoms from 4209 K at 7 K/ps in LAMMPS. Anions were kept from pairing in the melts, and any percentage of N in the name is of the anions. The densities and neighbours are the potential's, at 300 K, over the 16 that stayed amorphous. The mean coordination counts the anions around a cation, which lie within 2.7 Å of Mg and 2.1 Å of Si, or 0.1 Å more for nitrogen. The neighbours are counted in the same way. The rest are means over small cells, which the potential quenched faster. r²SCAN in the DFT code relaxed the atoms without spin, in a cell whose volume the potential had set, and HSE06 was run on the result. A gap lies between a cell's highest filled and lowest empty levels at Γ, so tail and defect states count. The formation energy is from the elements' crystals and O₂ and N₂ molecules, with no correction. The quench is many orders of magnitude faster than any real melt's, and the glass has no hydrogen or pores, so a deposited film may be denser or lighter. This composition may crystallise, unmix or lose nitrogen when it is really melted.", "check_against_measurements": {"summary": "This method's density was compared with 56 measurements on bulk silicate, aluminate and oxynitride glasses, of which 23 were new after the potential's last refit. It was 4% low on average and 11% low at worst, in the only glass with Ta, and a change between two glasses was off by 3.7% (root mean square). Only one glass had Ti, and every one with nitrogen also had Mg, Sr, Sc, Y or La. The number density is the same quantity over the known mean mass, so it has the same errors. No deposited film was compared, and nor was any gap, formation energy or coordination number.", "properties": {"density": {"bar": "met", "least_change_taken_as_resolved": "8%"}, "number density": {"bar": "met", "least_change_taken_as_resolved": "8%"}}}, "density_g_per_cm3": {"mean": 2.637, "standard_error": 0.011}, "atoms_per_nm3": {"mean": 79.226, "standard_error": 0.335}, "mean_coordination": {"mean": 4.097, "standard_error": 0.003}, "formation_energy_ev_per_atom": {"mean": -2.215, "standard_error": 0.007}, "r2scan_gap_ev": {"mean": 3.617, "standard_error": 0.117}, "hse06_gap_ev": {"mean": 4.574, "standard_error": 0.124}, "each_glass_density_g_per_cm3": [2.684, 2.632, 2.679, 2.564, 2.583, 2.657, 2.702, 2.649, 2.601, 2.667, 2.655, 2.575, 2.657, 2.61, 2.589, 2.692], "neighbours": {"Mg": {"O": {"number": 3.285, "distance_angstrom": 2.12}, "N": {"number": 1.344, "distance_angstrom": 2.189}}, "Si": {"O": {"number": 2.329, "distance_angstrom": 1.642}, "N": {"number": 1.674, "distance_angstrom": 1.731}}}, "small_cells": {"asked": 6, "relaxed": 6, "with_hse06": 6, "whose_relaxation_ended_early": 0, "with_crystalline_order": 0}, "run_times": ["a learned potential's quench at 7 K/ps in LAMMPS, 4 melts to a run, 4 runs (396 to 401 atoms): 4,690 to 5,800 s each on 4 vCPUs (AMD EPYC).", "a learned potential's quench of 6 small cells in LAMMPS (80 atoms): 274 s on 4 vCPUs (AMD EPYC).", "r²SCAN relaxation, 6 runs (78 to 80 atoms): 20 to 36 s each on 16 vCPUs (Intel Xeon).", "r²SCAN single point, 6 runs (78 to 80 atoms): 7 to 15 s each on 16 vCPUs (Intel Xeon).", "HSE06 single point, 6 runs (78 to 80 atoms): 11 to 34 s each on 16 vCPUs (AMD EPYC, Intel Xeon)."]}